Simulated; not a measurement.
{"formula": "K2LiScP2", "space_group": "Ibam", "property": "refractive index and optical absorption", "method": {"name": "r²SCAN+rVV10 by independent particles, moved to HSE06's gap, without excitons, local fields, phonons or spin–orbit coupling", "program": "dft", "known_error": "In our tests on 54 crystals with direct gaps over 1.2 eV, it missed the refractive index measured below the gap by 3% on average, while Abbe numbers were about a quarter too high, and absorption near the edge was often only half the measured."}, "notes": ["The onsets share the error of HSE06's gap. In our tests on 150 semiconductors to which it gave 1 to 4 eV, HSE06 missed the measured gap by 0.3 eV on average, and was up to about 1 eV too narrow in ionic ones.", "Coordinates of k are in the reciprocal axes of the conventional cell.", "The remaining notes are on the crystal's structure and ground state.", "The gap in r²SCAN+rVV10 is typically 20 to 30% too narrow, by our tests."], "caution": "Some of these results are doubtful; see the notes after them.", "values": {"refractive_index_at_long_wavelengths": 2.39, "electronic_permittivity": 5.69, "refractive_index_at_589_nm": 2.69, "refractive_index_at_589_nm_by_polarisation": {"along a": 2.62, "along b": 2.52, "along c": 2.92}, "birefringence_at_long_wavelengths": 0.219, "birefringence_at_589_nm": 0.403, "abbe_number": null, "onset_of_direct_absorption_at_1_per_μm_eV": 2.49, "onset_above_band_gap_eV": 0.47, "onset_of_direct_absorption_at_10_per_μm_eV": 2.89, "direct_absorption_at_589_nm_per_μm": 0.32, "efficiency_of_an_ideal_solar_cell_0.5_μm_thick_by_direct_absorption_percent": 13.1}, "structure": {"cell": {"a": 6.419, "b": 14.464, "c": 6.493}, "sites": [["K", "8j", 0.2118, 0.1794, 0], ["Li", "4a", 0, 0, 0.25], ["Sc", "4b", 0.5, 0, 0.25], ["P", "8j", 0.2343, 0.4095, 0]], "relaxed_in": "r²SCAN+rVV10", "starting_structure": "a calculated one from the Open Quantum Materials Database"}, "ground_state": {"method": "r²SCAN+rVV10", "program": "dft", "energy_above_hull_meV_per_atom": 0, "magnetic_order": "none"}, "notes_on_the_results": {"notes": ["Every transition is moved up by 0.45 eV, which makes the least direct gap 2.03 eV, as in HSE06. The band gap in HSE06 is 2.01 eV, and without phonons nothing is absorbed between the two.", "The transition across r²SCAN+rVV10's least direct gap, at a point near k = (0.51, 0, 0), is weak: its Kane energy 2|p|²/m is 0.08 eV, as a mean over polarisations (0.00 along a, 0.25 along b and 0.00 along c). The first transition at that point whose mean Kane energy is 1 eV or more lies 0.50 eV higher.", "Direct absorption that is under 1 per μm, but can still matter in a thick piece, begins at the least direct gap of 2.03 eV.", "Some polarisation reaches 1 per μm at 2.48 eV, and at 2.84 eV all of them do, a spread of 0.36 eV. By axis, it is first reached at 2.53 eV along a, 2.84 eV along b and 2.48 eV along c.", "Up to 9 eV, the mean ε₂, smoothed by 0.1 eV, has peaks of 8.8 at 5.0 eV and 6.2 at 6.9 eV.", "Light of 589 nm lies above the direct gap, so the index there is the real part of a complex one, which we haven't tested and which can change fast with the wavelength. The mean index rises by 0.5247 from 656 to 486 nm, for an Abbe number of 3.2, which doesn't count, since the crystal absorbs at or near those wavelengths.", "Sunlight (AM1.5G) offers 14.3 mA/cm² above the band gap of 2.01 eV, of which a film 500 nm thick on a mirror, with no reflection at its front, absorbs 8.4. With only the radiative loss of a perfect absorber with that gap, a film's efficiency would be 13.1%."]}, "run_times": {"this_property": ["HSE06 single point with band energies (12 atoms, 32 k-points, bands at 5 k-points): 12 s on 16 vCPUs (AMD EPYC).", "r²SCAN+rVV10 single point with independent-particle optics (12 atoms, 72 k-points, 36-point k-mesh for the optics, 108 bands, k·p interpolation between the k-points): 55 s on 4 vCPUs (Intel Xeon).", "r²SCAN+rVV10 single point with independent-particle optics (12 atoms, 72 k-points, 1 k-point for the optics, 32 empty bands): 34 s on 4 vCPUs (Intel Xeon).", "Together these used 9.1 vCPU-minutes."]}}